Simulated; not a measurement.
{"formula": "HfMnRu2", "space_group": "P4/mmm", "property": "magnetocrystalline anisotropy and orbital moments", "method": {"name": "r²SCAN with spin–orbit coupling, in the projected form, by second variation, summed by tetrahedra", "program": "dft", "known_error": "On 20 ferromagnetic metals in our tests, given their measured structures and orders, it had the measured easy direction for 16 and the anisotropy constant within a factor of two for 10, but another order can reverse its sign. r²SCAN has no unique form for spins that can tilt. On 60 random magnets with small cells, in the DFT code but with smearing, older PAW data and coarser k-meshes, the spin–orbit part in its multicollinear form, which we trust less, differed from the projected form's by a median of 21%, and had the other sign for 6. In the projected form, second variation came within 10% of self-consistent runs for 56 of the 58 of those that had both."}, "notes": ["With so heavy an element, second variation can be a third off a self-consistent result.", "The anisotropy is for 0 K, and includes the dipolar energy. We haven't tested the orbital moments against measurements.", "The remaining notes are on the crystal's structure and ground state.", "r²SCAN can give a metal moments that are too large, or that the real one lacks, and can choose the wrong order."], "values": {"anisotropy_constant_MJ_per_m3": -0.74, "anisotropy_energy_meV_per_magnetic_atom": -0.28, "easy_plane_at_right_angles_to": "c", "direction_is_clear_of_the_k_point_error": true, "field_that_turns_it_out_of_the_plane_T": 2.8, "spin_magnetisation_T": 0.66, "orbital_moments_μB": {"spins along c": {"Hf": -0.008, "Mn": 0.026, "Ru": 0.021}, "spins along a": {"Hf": -0.005, "Mn": 0.029, "Ru": 0.025}}}, "structure": {"cell": {"a": 4.376, "c": 3.182}, "sites": [["Hf", "1a", 0, 0, 0], ["Mn", "1c", 0.5, 0.5, 0], ["Ru", "2e", 0, 0.5, 0.5]], "relaxed_in": "r²SCAN", "starting_structure": "a calculated one from the Alexandria database"}, "ground_state": {"method": "r²SCAN", "program": "dft", "energy_above_hull_meV_per_atom": 16, "magnetic_order": "ferromagnetic"}, "notes_on_the_results": {"notes": ["Spin–orbit coupling is added to the collinear state by second variation. In r²SCAN the spin moments within atomic spheres are Hf −0.05, Mn 3.70, Ru −0.06 μB.", "The spins lie in the plane at right angles to c. Along c they cost 0.282 meV per magnetic atom more, so K = −0.74 MJ/m³, to within about 0.08 from the k-points and how they are summed.", "In meV per magnetic atom, the energy along a less that along c is made of −0.323 from spin–orbit coupling in second variation with smearing, −0.005 from removing the smearing and +0.046 from the dipolar fields between the atoms (without a sample's shape). Half the change in each element's spin–orbit energy is Hf −0.280, Mn +0.050, Ru −0.113. That splits what two elements cause together equally between them, and would add up to the first part if second order were exact.", "Orbital moments are means over a site's atoms, projected on orthogonalised (Löwdin) atomic orbitals, in second variation, and positive where parallel to the atom's spin.", "As a magnet it has no easy axis, and so no magnetic hardness.", "The dipolar part is summed over the spin density of the run without spin–orbit coupling. It leaves out each atom's field on itself, taking an atom to be all the points that lie nearest to it. With touching spheres as the atoms, it would be +0.045 meV per magnetic atom, in place of +0.046.", "In its projected form, r²SCAN sees the spin density only along the direction that is being tested, so a tilt of the spins away from that direction has no exchange field.", "The finest k-mesh has 18,522 points. The directions' energies are summed on it by tetrahedra, which have no smearing but converge more slowly with the k-mesh. The density, the spin and orbital moments and the elements' shares have a Gaussian smearing of 0.1 eV. The PAW data and the cutoff, of 528 eV, are the defaults of the DFT code."]}, "run_times": {"this_property": ["r²SCAN single point (4 atoms, 686 k-points, spin-polarised): 8 s on 4 vCPUs (Intel Xeon).", "NumPy and SciPy, dipolar sum over the spin density: 1 s on 4 vCPUs (Intel Xeon).", "r²SCAN single point with force-theorem magnetic anisotropy, continued from the converged state, 2 runs (4 atoms, 686 k-points, spin-polarised): 61 s (5,488-point k-mesh for the non-self-consistent bands) and 2.3 min (18,522-point k-mesh for the non-self-consistent bands) on 4 vCPUs (Intel Xeon).", "Together these used 14 vCPU-minutes."]}}